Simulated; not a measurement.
{"formula": "Nd4Ni3O10", "space_group": "P2_1/c", "property": "relaxed structure and formation energy", "method": {"name": "r²SCAN+U (U = 2.4 eV on Ni)", "program": "our DFT code", "known_error": "On oxides and halides with a U in our tests, it missed measured formation enthalpies by 0.03 eV per atom and volumes by 1% on average. Its competing phases and elements may have used any of our builds. Put on one zero, their energies agreed within 0.13 meV per atom in nine of ten, but about one magnetic run in fifty ended in another state."}, "notes": ["The hull is built from a list of measured and predicted phases of these elements, in the same method. Most of those were relaxed by a learned potential and then loosely by DFT, which in a few left the potential's cell as it was.", "The energies of the metals with a U, and of O₂, F₂ and Cl₂, each have a shift that is fitted to measured formation enthalpies.", "The states at the Fermi level are averaged over about 0.1 eV.", "A label such as Nd1 counts that element's sites, in the structure's order.", "The formation energy is relative to double hcp Nd, Ni's fitted energy and O₂'s fitted energy.", "Our list of phases has no other structure of this formula, so none was compared.", "Nd is calculated as trivalent, with its 4f electrons held in the core, so their moment and levels are left out. Its PAW file is pslibrary's, regenerated with an added f projector that was set by agreement with VASP.", "Holding 4f in the core leaves false steps in formation energy from one lanthanide to the next. In our tests against measurement, and relative to La₂O₃, the sesquioxides in plain r²SCAN are bound too weakly by 0.4 eV for each Pr, 0.25 for Nd and 0.1 for Sm, and too strongly by up to 0.1 for Tb to Er and 0.2 for Tm. Gd's and Lu's, with 4f in the valence, are 0.15 and 0.2 too weak on that scale. The steps are smaller in alloys. The energy above the hull mostly cancels these steps. A frozen 4f shell overstates the lanthanides' contraction.", "r²SCAN+U can choose the wrong magnetic order, or give one to a crystal that really has none."], "caution": "Some of these results are doubtful; see the notes after them.", "structure": {"cell": {"a": 14.046, "b": 5.478, "c": 5.377, "beta": 101.57}, "sites": [["Nd", "4e", 0.1371, 0.5052, 0.0335], ["Nd", "4e", 0.3987, 0.5145, 0.2022], ["Ni", "2a", 0, 0, 0], ["Ni", "4e", 0.2792, 0.0035, 0.1321], ["O", "4e", 0.023, 0.7135, 0.224], ["O", "4e", 0.1358, 0.0752, 0.0772], ["O", "4e", 0.2631, 0.7404, 0.3642], ["O", "4e", 0.2997, 0.2417, 0.4012], ["O", "4e", 0.4343, 0.555, 0.7092]], "relaxed_in": "r²SCAN+U (U = 2.4 eV on Ni)", "before_relaxation": {"source": "a measured one from the Crystallography Open Database", "space_group": "P2_1/c", "cell": {"a": 27.433, "b": 5.455, "c": 5.367, "beta": 90.31}, "sites": [["Nd", "4e", 0.0684, 0.001, 0.486], ["Nd", "4e", 0.1999, 0.509, 0.992], ["Nd", "4e", 0.3006, 0.018, 0.984], ["Nd", "4e", 0.4313, 0.011, 0.04], ["Ni", "2a", 0, 0, 0], ["Ni", "2d", 0.5, 0, 0.5], ["Ni", "4e", 0.1404, 0.005, 0.986], ["Ni", "4e", 0.3598, 0.503, 0.999], ["O", "4e", 0.0109, 0.731, 0.233], ["O", "4e", 0.069, 0.076, 0.997], ["O", "4e", 0.1285, 0.749, 0.747], ["O", "4e", 0.1492, 0.242, 0.241], ["O", "4e", 0.2167, 0.551, 0.469], ["O", "4e", 0.2834, 0.061, 0.475], ["O", "4e", 0.3484, 0.739, 0.742], ["O", "4e", 0.3657, 0.24, 0.768], ["O", "4e", 0.4306, 0.574, 0.991], ["O", "4e", 0.4913, 0.2, 0.797]]}}, "values": {"formation_energy_eV_per_atom": -2.666, "energy_above_hull_meV_per_atom": 3, "band_gap_eV": 0.0, "states_at_fermi_level_per_eV_per_atom": 0.12, "unenhanced_sommerfeld_coefficient_mJ_per_K2_per_mol_of_atoms": 0.28, "density_g_per_cm3": 7.48, "volume_Å3_per_atom": 11.92, "magnetic_order_without_4f_moments": "ferromagnetic", "kind_of_order_is_decided_in_this_method": false, "net_moment_without_4f_moments_μB_per_formula_unit": 4.0, "dimensions_of_bonding": 3, "is_polar": false, "nearest_neighbours_Å": {"Ni–O": 1.91, "Nd–O": 2.33}, "neighbours": {"Nd1": "11 O at 2.36 to 3.13 Å [1 more O at 3.24 Å]", "Nd2": "8 O at 2.33 to 2.80 Å [1 more O at 3.16 Å]", "Ni1": "6 O (2 at 1.91 and 4 at 1.97 Å) [NiO₆ octahedron]", "Ni2": "6 O at 1.93 to 2.16 Å [NiO₆ octahedron, uneven bonds, angles 87 to 94°]", "O1": "2 Ni at 1.97 Å (155° apart) and 3 Nd (1 at 2.36, 1 at 2.58 and 1 at 2.68 Å)", "O2": "2 Ni at 1.91 and 2.01 Å (156° apart) and 3 Nd (1 at 2.37, 1 at 2.49 and 1 at 2.96 Å)", "O3": "2 Ni at 1.94 and 1.95 Å (166° apart) and 4 Nd at 2.56 to 2.71 Å", "O4": "2 Ni at 1.93 Å (163° apart) and 4 Nd (2 at 2.37 to 2.43 and 2 at 2.86 to 3.06 Å)", "O5": "1 Ni at 2.16 Å and 4 Nd at 2.33 to 2.80 Å"}, "shortest_distances_of_other_pairs_Å": {"Nd–Ni": 3.12, "Nd–Nd": 3.6, "Ni–Ni": 3.81}, "lowest_mixture_of_other_formulas": [{"formula": "NdNiO3", "space_group": "Pnma", "share_of_atoms": 0.588, "formation_energy_eV_per_atom": -2.438, "structure_is_from": "the Materials Project"}, {"formula": "Nd2O3", "space_group": "Ia-3", "share_of_atoms": 0.294, "formation_energy_eV_per_atom": -3.705, "structure_is_from": "the Materials Project"}, {"formula": "NiO", "space_group": "Fm-3m", "share_of_atoms": 0.118, "formation_energy_eV_per_atom": -1.234, "structure_is_from": "the Materials Project"}], "energy_above_that_mixture_meV_per_atom": 3}, "measured": ["Measured at an unlisted temperature: a = 27.982 Å, b = 5.455 Å, c = 5.367 Å and β = 101.37° (Olafsen et al., Journal of Solid State Chemistry 151, 46, 2000; COD 1521689). The relaxed volume is 0.9% larger. The relaxed crystal is more symmetric than the measured one: its cell's shape differs by strains of up to 0.3%, and its atoms are displaced by up to 0.18 Å. The measured crystal has twice as many atoms in its primitive cell.", "Measured: volume 11.81 Å³/atom (diffraction)."], "notes_on_the_results": {"notes": ["DFT reaches this structure both by itself and after a learned potential has taken the relaxation's first steps. No distortion of lower symmetry was looked for, except any that an order of spins or orbitals brings, so the crystal may be unstable against one.", "The crystal's relaxation began in space group P2_1/c with 68 atoms in the primitive cell, and ended within 0.03 Å of a smaller cell in that group.", "Through its 11 O, Nd1 shares faces with 5 Nd and 6 Ni, edges with 1 Nd and 2 Ni, and corners with 10 Nd. Through its 8 O, Nd2 shares faces with 3 Nd and 3 Ni, edges with 2 Nd and 1 Ni, and corners with 10 Nd and 1 Ni. Through its 6 O, Ni1 shares faces with 4 Nd, edges with 4 Nd, and corners with 6 Ni (Ni–O–Ni 155 to 156°). Through its 6 O, Ni2 shares faces with 7 Nd, an edge with 1 Nd, and corners with 1 Nd and 5 Ni (Ni–O–Ni 156 to 166°).", "The relaxed crystal is itself among the listed phases, one from the Materials Project, and the Materials Project or the COD lists a sample in its space group.", "The magnetic order is undecided, since the lowest states are too close to rank with confidence.", "Occupations of the d shells' natural orbitals, out of 1 for each spin, with U = 2.4 eV on Ni: Ni1, majority 1.00 × 3, 0.88, 0.80 and minority 1.00 × 2, 0.99, 0.27, 0.23; Ni2, majority 1.00 × 3, 0.96, 0.87 and minority 1.00, 0.99 × 2, 0.22, 0.19.", "The electrons with a U may settle in several states, and this is the lowest that a search found in this cell.", "The crystal comes out as a metal with its U, which suits insulators: a U favours moments, and an order of charges or orbitals that would open a gap can be missed."]}, "run_times": {"relaxation_and_ground_state": ["The learned potential PET-OMat, first guess at the structure, which DFT may not use (68 atoms): 25 s on 4 vCPUs (AMD EPYC).", "Our DFT code, r²SCAN+U single point, 59 runs: from 20 s (68 atoms, 12 k-points, spin-polarised, light settings) to 13 min (68 atoms, 36 k-points, spin-polarised, light settings) on 16 vCPUs, summing to 2.4 h.", "Our DFT code, r²SCAN+U search for the lowest filling of the orbitals, 4 runs (68 atoms, 9 k-points, spin-polarised, light settings): 49 s to 8.9 min each on 16 vCPUs (AMD EPYC), summing to 12 min.", "Our DFT code, r²SCAN+U relaxation, 8 runs (68 atoms, spin-polarised): from 67 s (25 k-points, 5 steps) to 14 min (50 k-points, 10 steps) on 16 vCPUs, summing to 58 min.", "Our DFT code, r²SCAN+U single point with band energies, 2 runs (34 atoms, 240 k-points, spin-polarised): 51 s (bands at 5 k-points) and 2.1 min (bands at 180 k-points) on 16 vCPUs (AMD EPYC).", "Together these used 57 vCPU-hours."]}}